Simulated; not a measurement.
{"film": "amorphous In–Ga–Zn oxide (In:Ga:Zn = 1:2:1)", "defect": "one added H", "series": "Added H atoms in amorphous In–Ga–Zn oxide (In:Ga:Zn = 1:2:1), from site to site", "method": "Plane-wave PAW DFT in our DFT code, at the one k-point (¼, ¼, ¼) and at the film's own fixed lattice. r²SCAN found the structures, with the middle of a smooth cutoff at 330 eV in the searches and then at 540 eV. HSE06, DD-PBE0 and HISS are single points at those structures, at 510 eV. DD-PBE0 has 1/ε∞ = 0.287 of exact exchange, by the film's calculated ε∞, and HISS is a double range-separated hybrid. An even number of electrons was relaxed without spin, and then tested for a lower magnetic state in r²SCAN, but in the hybrids only at saddles with a narrow gap. \"HSE06, relaxed\" is no single point, but has each structure converged again in HSE06. At each charge DFT relaxed starting structures about the site, and for a full shell that stayed there a learned potential proposed more. The lowest form at the site was taken, which needn't be the lowest in the cell. Where hops were searched, it then settled, step by step, into any lower minimum that it reaches with its electrons kept, either over less than 0.2 eV or, if that minimum is no hop away, by a way no higher than its lowest hop. Values are for the settled form unless they say otherwise. H was searched throughout one sphere, of radius 3.5 Å about an O, so its forms lie at different places. At +1 it's a hydroxyl. At −1 it was searched as H⁻ on metal, and separately as a hydroxyl beside two electrons that metals trap within 4.2 Å of the H, and a level takes the lower of those in each method unless it says otherwise. That second search mostly began by drawing two metals together as the O between them made way. It had no learned potential, hops or settling, so how fast its form arises is unknown, and charge 0 wasn't started from it. A hop moves an O or H by over 1.5 Å to another site, or changes what an H is bonded to. It keeps any trapped electrons at every minimum and saddle on its way, and in r²SCAN has a barrier back of at least 0.15 eV. Its barrier is r²SCAN's highest saddle over the start, with no zero-point energy or correction for images. Where it has several, those within 0.1 eV of that one were tested too, and some lower ones, as where its prefactor is large. Its rate adds the waiting time over any of them that lengthens the wait by a quarter or more in some method. An untested one may still be the slowest. A rate is along that one way, and counts no time in any minimum but the start. A hop's end may fall further. A single hop may be undone, so these aren't the activation energies of diffusion. Climbing-image nudged elastic bands (NEBs) ran towards the likeliest neighbouring minima. A saddle was sought at each hump, and any that converged was relaxed down both sides, until saddles, or NEBs with no hump, joined the two ends, or a few rounds had run. The lowest hops found are given, with each sort of end in turn. Rates are from harmonic transition-state theory with quantum modes and no thermal expansion, times Skodje and Truhlar's tunnelling factor for a parabolic barrier. A prefactor is one saddle's rate divided by exp(−barrier/kT), so it includes the zero-point energy, which the barrier leaves out. Every method's rate has r²SCAN's prefactor, in which any other mode within 15 cm⁻¹ of zero counts as 15. The modes are the whole cell's, at the lower cutoff. Structures and charges are r²SCAN's. In, Ga and Zn count as bonded to O within 2.65, 2.35 and 2.5 Å, and to H within 2.45, 2.2 and 2.25. A bond to O is broken or made if it passes that by 0.15 Å on both sides. Coordinates are in Å from the O, the vacant site, the H or the middle of two H.", "film's_making": "The film is modelled by 8 cubic, periodic and stoichiometric cells of 171 atoms, with no surface and no hydrogen of their own. A learned potential cooled each from a melt, at 10 K/ps from 1,900 to 700 K, at no pressure. r²SCAN relaxed the cells to zero pressure, though a cube keeps a shear stress of about 1 GPa, and aged them: it put a vacancy (neutral, and +2) or a proton at each O, or a hydride beside each metal atom, relaxed, undid that and relaxed again, and kept any form that was over 0.04 eV lower with no O–O or metal–metal bond. A wider search can still find lower ones. A sputtered or ALD film isn't made so, and its structure may differ.", "known_errors": "At 34 sites r²SCAN's search was repeated with twice the effort and another seed. Of their 50 lowest barriers, 37 stayed within 0.05 eV. The rest moved by a median of 24%, and three several-fold, mostly as the defect began in another form. At the full cutoff and with opposite finite differences, 12 hops' r²SCAN prefactors moved by 0.08 of a decade (root mean square; 20%), but the harmonic approximation itself wasn't tested. Converged again in cells eight times as large, in r²SCAN at the lower cutoff, 61 barriers moved by 0.10 eV (root mean square; 12% of their mean), and most where the defect rearranges the film widely. Nine more had saddles whose filled level lay over r²SCAN's conduction edge or within 0.3 eV of it, and at least four of those ionised. Even with their electrons kept at the defect, the nine fell by 25% on average (17% in HSE06 at those structures), and two by over 75%. At the same structures, 31 r²SCAN barriers differed in VASP by 0.05 eV (root mean square; 6%). Against the RPA at the same structures, 36 barriers of defects with H were on average 12% lower in r²SCAN, and 7 to 8% in HSE06 and DD-PBE0, while HISS's scattered by 12%. For 24 of bare vacancies, the root mean square difference was 5% in HSE06 and DD-PBE0, 10% in r²SCAN and 14% in HISS. ", "lab_check": "We found no measurement of single hops in a film, or of H⁻'s, so only H⁺'s long-range diffusion was tested. For H⁺ in crystalline In₂O₃, HSE06's diffusivity at 450 °C was 6 times the measured one, within our bar of 30 times, but its activation energy was 44% (0.21 eV) too high, which misses our bar of 25%. In amorphous InGaZnO₄, HSE06's diffusivity (a geometric mean of eight cells) was off from four measured ones by a factor of 12 (from the logarithms' root mean square), within the bar of 30, being about 12 times too low at 100 °C and 19 times too high at 400. Its activation energy was 54% (0.44 eV) over the slope through those four, which misses the bar of 25%, and the other methods' were 46 to 68% over. The search was widened after the first comparison, in which HSE06 had a factor of 14 and 61%. The four are from one study, by way of a later paper's figure, of films rich in H whose ratio we took to be 1:1:1, and don't lie on one line: deuterium's slope up to 200 °C is 0.89 eV, and H's from 300 °C is 1.29. In crystalline ZnO, where we set no bar as measured slopes disagree, HSE06's diffusivity at 300 °C was about 85 times two measured ones, which traps may lower. Models of films' anneals and transistors' drift that were built on like calculations have missed their tests against measurements.", "cell": {"atoms": "In18 Ga36 Zn18 O99", "side_Å": 13.02, "film's_density_g/cm³": 5.66}, "site": "cell 6, site 138, an O that was chosen at random, apart from its cell's others", "charges": [{"charge": "+1", "start": {"hydrogen_is": "a hydroxyl", "hydrogen": [{"nearest_O_Å": 1.016, "next_O_Å": 1.58, "between_those_O_Å": 2.54, "nearest_O's_metals": "Ga at 1.87 Å (4 O), Ga at 1.89 Å (5 O)", "Bader_charge_e": 0.63}]}, "search": "35 relaxations at neighbouring places, 54 NEBs and 71 saddles", "hops": [{"hop": "the proton moves to another O", "saddles_on_the_way": 2, "at_the_highest": "H turns on its O", "H_moves_Å": [3.01], "film's_change": {"furthest_move": "In by 0.48 Å", "bonds_made": "1 Ga–O"}, "saddle": {"its_unstable_mode_moves_most": "H", "hydrogen": [{"nearest_O_Å": 0.97, "next_O_Å": 1.83, "between_those_O_Å": 2.68, "nearest_O's_metals": "In at 2.15 Å (6 O), In at 2.18 Å (6 O), In at 2.51 Å (6 O)", "Bader_charge_e": 0.59}], "atoms_within_3.5_Å_of_the_moving_H_xyz": "H 0.00 0.00 0.00; O 0.62 -0.41 -0.62; O -0.20 0.74 1.66; Ga -1.25 -0.74 1.79; In 1.23 1.96 -0.10; O -1.75 -1.59 0.18; In -0.37 -2.25 -1.28; In 2.03 -0.15 -2.22; O 0.94 1.89 -2.18; O -2.42 1.86 -0.26; O 2.38 1.45 1.51; Ga 1.29 0.72 2.83; O 3.08 -1.46 0.74; O -1.37 -1.38 -2.91", "imaginary_wavenumber_cm⁻¹": 455}, "end": {"hydrogen_is": "a hydroxyl", "hydrogen": [{"nearest_O_Å": 0.972, "next_O_Å": 2.38, "between_those_O_Å": 2.96, "nearest_O's_metals": "In at 2.20 Å (6 O), In at 2.24 Å (6 O), In at 2.33 Å (6 O)", "Bader_charge_e": 0.57}]}, "end_over_the_start_eV": {"r²SCAN": 0.45, "HSE06": 0.48, "DD-PBE0": 0.49, "HISS": 0.56}, "barrier_eV": {"r²SCAN": 0.87, "HSE06": 0.86, "DD-PBE0": 0.85, "HISS": 0.87, "HSE06, relaxed": 0.85}, "barrier's_range_across_methods": {"eV": 0.02, "percent_of_their_mean": 2}, "zero-point_change_eV": -0.01, "rates": {"100 °C": {"prefactor_THz": 33.0, "log10_of_the_rate_per_second": {"r²SCAN": 1.8, "HSE06": 1.9, "DD-PBE0": 2.0, "HISS": 1.7, "HSE06, relaxed": 2.0}, "range_in_decades": 0.3, "H's_rate_over_D's": 1.2}, "250 °C": {"prefactor_THz": 36.0, "log10_of_the_rate_per_second": {"r²SCAN": 5.2, "HSE06": 5.3, "DD-PBE0": 5.4, "HISS": 5.2, "HSE06, relaxed": 5.3}, "range_in_decades": 0.2, "H's_rate_over_D's": 1.2}, "400 °C": {"prefactor_THz": 40.0, "log10_of_the_rate_per_second": {"r²SCAN": 7.1, "HSE06": 7.2, "DD-PBE0": 7.2, "HISS": 7.1, "HSE06, relaxed": 7.2}, "range_in_decades": 0.2, "H's_rate_over_D's": 1.2}}, "notes": ["At the end, relaxing in HSE06 led to another structure, with a move of 0.6 Å, so that has no value."]}, {"hop": "the proton moves to another O", "saddles_on_the_way": 2, "H_moves_Å": [1.42], "film's_change": {"furthest_move": "Zn by 0.71 Å", "move_over_0.5_Å": "1 Zn, 1 In, 1 Ga and 1 O", "bonds_broken": "1 Zn–O", "bonds_made": "1 In–O, 1 Ga–O and 1 Zn–O"}, "saddle": {"its_unstable_mode_moves_most": "H", "hydrogen": [{"nearest_O_Å": 1.233, "next_O_Å": 1.23, "between_those_O_Å": 2.42, "nearest_O's_metals": "In at 2.13 Å (6 O), In at 2.14 Å (6 O), In at 2.28 Å (6 O)", "Bader_charge_e": 0.6}], "atoms_within_3.5_Å_of_the_moving_H_xyz": "H 0.00 0.00 0.00; O -0.76 -0.45 -0.86; O 0.58 0.86 0.67; In -1.52 1.54 -0.62; Ga 2.33 0.28 0.36; O 1.67 -1.68 0.27; Ga -0.22 0.61 2.34; O -1.88 0.76 1.41; In 0.52 -0.14 -2.53; O 2.28 0.19 -1.47; O 0.36 -1.07 2.88; Ga -2.75 -0.84 1.25; O -0.70 1.81 -2.59; Ga 1.04 -3.04 -0.74; In -1.75 -2.33 -1.70; Ga 1.87 -1.96 2.08; O 0.41 -2.38 -2.42", "imaginary_wavenumber_cm⁻¹": 986}, "end": {"hydrogen_is": "a hydroxyl", "hydrogen": [{"nearest_O_Å": 1.002, "next_O_Å": 1.73, "between_those_O_Å": 2.68, "nearest_O's_metals": "Ga at 1.90 Å (5 O), Ga at 1.91 Å (4 O)", "Bader_charge_e": 0.61}]}, "end_over_the_start_eV": {"r²SCAN": 0.76, "HSE06": 0.84, "DD-PBE0": 0.87, "HISS": 0.98, "HSE06, relaxed": 0.85}, "barrier_eV": {"r²SCAN": 0.93, "HSE06": 1.04, "DD-PBE0": 1.08, "HISS": 1.25, "HSE06, relaxed": 1.04}, "barrier's_range_across_methods": {"eV": 0.32, "percent_of_their_mean": 30}, "zero-point_change_eV": -0.14, "rates": {"100 °C": {"prefactor_THz": 280.0, "log10_of_the_rate_per_second": {"r²SCAN": 1.9, "HSE06": 0.4, "DD-PBE0": -0.2, "HISS": -2.4, "HSE06, relaxed": 0.4}, "range_in_decades": 4.3, "H's_rate_over_D's": 2.3}, "250 °C": {"prefactor_THz": 100.0, "log10_of_the_rate_per_second": {"r²SCAN": 5.1, "HSE06": 4.0, "DD-PBE0": 3.6, "HISS": 2.0, "HSE06, relaxed": 4.0}, "range_in_decades": 3.1, "H's_rate_over_D's": 1.9}, "400 °C": {"prefactor_THz": 63.0, "log10_of_the_rate_per_second": {"r²SCAN": 6.8, "HSE06": 6.0, "DD-PBE0": 5.7, "HISS": 4.5, "HSE06, relaxed": 6.0}, "range_in_decades": 2.4, "H's_rate_over_D's": 1.7}}}, {"hop": "the proton moves to another O", "saddles_on_the_way": 2, "H_moves_Å": [3.18], "film's_change": {"furthest_move": "O by 0.47 Å", "bonds_made": "1 Ga–O"}, "saddle": {"its_unstable_mode_moves_most": "H", "hydrogen": [{"nearest_O_Å": 1.157, "next_O_Å": 1.33, "between_those_O_Å": 2.33, "nearest_O's_metals": "Ga at 1.91 Å (4 O), Ga at 1.95 Å (4 O), Zn at 2.10 Å (4 O)", "Bader_charge_e": 0.61}], "atoms_within_3.5_Å_of_the_moving_H_xyz": "H 0.00 0.00 0.00; O 0.01 -1.03 -0.53; O -0.88 0.86 0.51; Ga -1.84 -0.42 -0.40; Ga 1.34 -2.16 0.23; Ga -0.72 0.76 2.36; O 0.86 -0.22 2.79; Zn 0.65 -1.50 -2.48; O 2.76 -1.12 0.66; O -2.23 0.21 -2.11; O -0.40 3.02 -0.97; O -1.65 -0.92 2.65; O 0.30 2.41 2.25; Ga -0.29 3.36 0.82", "imaginary_wavenumber_cm⁻¹": 923}, "end": {"hydrogen_is": "a hydroxyl", "hydrogen": [{"nearest_O_Å": 0.977, "next_O_Å": 2.12, "between_those_O_Å": 2.61, "nearest_O's_metals": "Ga at 1.98 Å (4 O), Ga at 1.99 Å (4 O), Zn at 2.19 Å (4 O)", "Bader_charge_e": 0.61}]}, "end_over_the_start_eV": {"r²SCAN": 1.03, "HSE06": 1.03, "DD-PBE0": 1.04, "HISS": 1.07, "HSE06, relaxed": 1.03}, "barrier_eV": {"r²SCAN": 1.24, "HSE06": 1.24, "DD-PBE0": 1.26, "HISS": 1.32, "HSE06, relaxed": 1.24}, "barrier's_range_across_methods": {"eV": 0.08, "percent_of_their_mean": 6}, "zero-point_change_eV": -0.09, "rates": {"100 °C": {"prefactor_THz": 300.0, "log10_of_the_rate_per_second": {"r²SCAN": -2.3, "HSE06": -2.3, "DD-PBE0": -2.5, "HISS": -3.3, "HSE06, relaxed": -2.3}, "range_in_decades": 1.0, "H's_rate_over_D's": 3.2}, "250 °C": {"prefactor_THz": 130.0, "log10_of_the_rate_per_second": {"r²SCAN": 2.1, "HSE06": 2.2, "DD-PBE0": 2.0, "HISS": 1.4, "HSE06, relaxed": 2.2}, "range_in_decades": 0.7, "H's_rate_over_D's": 2.3}, "400 °C": {"prefactor_THz": 84.0, "log10_of_the_rate_per_second": {"r²SCAN": 4.6, "HSE06": 4.6, "DD-PBE0": 4.5, "HISS": 4.1, "HSE06, relaxed": 4.6}, "range_in_decades": 0.6, "H's_rate_over_D's": 1.9}}}], "notes": ["It also shifts to and from a neighbouring place, over less than 0.2 eV and with too low a barrier back to count as a hop."]}, {"charge": "−1", "start": {"hydrogen_is": "H on metal", "hydrogen": [{"nearest_O_Å": 2.506, "its_metals": "Ga at 1.60 Å (4 O), In at 2.08 Å (5 O)", "Bader_charge_e": -0.43}]}, "search": "41 relaxations at neighbouring places, 20 NEBs and 27 saddles", "ionising": "It can give electrons to the conduction band, as it becomes a hydroxyl. In r²SCAN the lowest such way found has its top 0.82 eV over the start. That is only an upper bound, and has no rate, since the band lies well over its true edge at this k-point.", "hops": [{"hop": "H moves among the metals", "saddles_on_the_way": 4, "at_the_highest": "a rearrangement on the way", "H_moves_Å": [1.56], "film's_change": {"furthest_move": "O by 1.45 Å", "move_over_0.5_Å": "3 O, 1 In, 1 Ga and 1 Zn", "bonds_broken": "1 In–O, 2 Ga–O and 1 Zn–O", "bonds_made": "1 In–O and 1 Ga–O"}, "saddle": {"its_unstable_mode_moves_most": "Ga", "hydrogen": [{"nearest_O_Å": 2.384, "its_metals": "Ga at 1.56 Å (3 O), In at 2.34 Å (5 O)", "Bader_charge_e": -0.37}], "moving_O's_metals": "Ga at 1.93 Å (5 O), In at 2.02 Å (5 O), Zn at 2.47 Å (5 O)", "atoms_within_3.5_Å_of_the_moving_O_xyz": "O 0.00 0.00 0.00; Ga 1.23 0.18 1.47; In 0.45 1.55 -1.22; H 0.25 -0.47 -2.38; Zn 1.39 -2.04 -0.01; Ga -0.86 -1.45 -1.89; O 0.63 -1.65 1.87; O 2.38 1.40 0.20; O 0.20 1.09 2.73; O -2.48 -0.86 1.67; Zn -1.19 -2.24 1.84; O 0.08 -2.94 -1.16; O 2.59 -1.30 -1.35; O 0.39 3.30 0.11; O -2.48 -1.94 -1.08; In -2.09 0.94 2.63", "imaginary_wavenumber_cm⁻¹": 92}, "end": {"hydrogen_is": "H on metal", "hydrogen": [{"nearest_O_Å": 2.505, "its_metals": "Zn at 1.57 Å (3 O), In at 2.26 Å (5 O)", "Bader_charge_e": -0.41}]}, "end_over_the_start_eV": {"r²SCAN": 0.09, "HSE06": 0.0, "DD-PBE0": -0.03, "HISS": -0.17, "HSE06, relaxed": 0.0}, "barrier_eV": {"r²SCAN": 0.43, "HSE06": 0.37, "DD-PBE0": 0.36, "HISS": 0.34, "HSE06, relaxed": 0.38}, "barrier's_range_across_methods": {"eV": 0.09, "percent_of_their_mean": 24}, "zero-point_change_eV": 0.01, "other_saddles_that_slow_it": [{"over_r²SCAN's_highest_eV": {"r²SCAN": -0.04, "HSE06": -0.03, "DD-PBE0": -0.03, "HISS": -0.02}, "imaginary_wavenumber_cm⁻¹": 74, "zero-point_change_eV": 0.01, "prefactor_THz": {"100 °C": 9.7, "250 °C": 11.0, "400 °C": 12.0}}], "rates": {"100 °C": {"prefactor_THz": 7.3, "log10_of_the_rate_per_second": {"r²SCAN": 7.0, "HSE06": 7.7, "DD-PBE0": 7.8, "HISS": 8.1, "HSE06, relaxed": 7.7}, "range_in_decades": 1.2, "H's_rate_over_D's": 0.9}, "250 °C": {"prefactor_THz": 8.6, "log10_of_the_rate_per_second": {"r²SCAN": 8.7, "HSE06": 9.2, "DD-PBE0": 9.3, "HISS": 9.5, "HSE06, relaxed": 9.2}, "range_in_decades": 0.8, "H's_rate_over_D's": 0.9}, "400 °C": {"prefactor_THz": 9.3, "log10_of_the_rate_per_second": {"r²SCAN": 9.6, "HSE06": 10.0, "DD-PBE0": 10.1, "HISS": 10.2, "HSE06, relaxed": 10.0}, "range_in_decades": 0.6, "H's_rate_over_D's": 1.0}}, "notes": ["Its rates, and H's over D's (in r²SCAN), count the other saddle given too, while the barrier and the prefactor beside them are those of r²SCAN's highest alone. A height over it is from single points at both saddles, as the search left them, with spin tested only at a narrow gap. Relaxed HSE06 takes HSE06's."]}, {"hop": "from H on metal to a hydroxyl", "saddles_on_the_way": 1, "H_moves_Å": [2.85], "film's_change": {"furthest_move": "In by 0.97 Å", "move_over_0.5_Å": "1 In, 3 O and 1 Ga", "bonds_broken": "1 In–O and 1 Ga–O", "bonds_made": "2 In–O and 1 Ga–O"}, "saddle": {"its_unstable_mode_moves_most": "H", "hydrogen": [{"nearest_O_Å": 1.363, "next_O_Å": 2.81, "between_those_O_Å": 2.66, "nearest_O's_metals": "Ga at 1.99 Å (5 O), In at 2.07 Å (5 O), In at 2.31 Å (5 O)", "its_metals": "Ga at 1.72 Å (3 O), In at 2.27 Å (5 O)", "Bader_charge_e": 0.01}], "atoms_within_3.5_Å_of_the_moving_H_xyz": "H 0.00 0.00 0.00; O 0.30 0.88 1.00; Ga -0.48 -1.13 -1.21; In 0.99 1.95 -0.63; O 1.18 -1.35 2.17; Zn 1.95 -1.99 0.45; Ga 1.96 0.45 2.01; O 0.52 -2.73 -0.73; O -2.13 -1.85 -0.62; O -1.87 -0.70 2.15; Ga -2.94 -0.74 0.66; O -1.04 -0.27 -2.97; Zn -0.62 -2.13 2.33; In -1.00 1.07 2.89; O 2.97 -1.06 -0.91; O -0.40 2.54 -2.14; O 2.93 1.63 0.71; O -3.34 0.95 -0.05", "imaginary_wavenumber_cm⁻¹": 1042}, "end": {"hydrogen_is": "a hydroxyl", "hydrogen": [{"nearest_O_Å": 0.969, "next_O_Å": 2.0, "between_those_O_Å": 2.73, "nearest_O's_metals": "Ga at 2.05 Å (5 O), In at 2.33 Å (5 O), In at 2.59 Å (5 O)", "Bader_charge_e": 0.57}], "trapped_electrons": {"of_the_highest_filled_level": "Ga with 3 O has 20% (and gains 0.67 e), In with 5 O has 15% (and gains 0.48 e)", "closest_of_those_metals": "Ga–In at 2.75 Å, against 3.41 in the perfect film"}}, "end_over_the_start_eV": {"r²SCAN": -0.45, "HSE06": -0.54, "DD-PBE0": -0.52, "HISS": -0.42, "HSE06, relaxed": -0.53}, "barrier_eV": {"r²SCAN": 0.8, "HSE06": 0.84, "DD-PBE0": 0.89, "HISS": 1.01, "HSE06, relaxed": 0.85}, "barrier's_range_across_methods": {"eV": 0.21, "percent_of_their_mean": 24}, "zero-point_change_eV": -0.08, "rates": {"100 °C": {"prefactor_THz": 120.0, "log10_of_the_rate_per_second": {"r²SCAN": 3.2, "HSE06": 2.7, "DD-PBE0": 2.1, "HISS": 0.4, "HSE06, relaxed": 2.6}, "range_in_decades": 2.8, "H's_rate_over_D's": 3.0}, "250 °C": {"prefactor_THz": 46.0, "log10_of_the_rate_per_second": {"r²SCAN": 5.9, "HSE06": 5.5, "DD-PBE0": 5.1, "HISS": 3.9, "HSE06, relaxed": 5.5}, "range_in_decades": 2.0, "H's_rate_over_D's": 2.1}, "400 °C": {"prefactor_THz": 31.0, "log10_of_the_rate_per_second": {"r²SCAN": 7.5, "HSE06": 7.2, "DD-PBE0": 6.9, "HISS": 5.9, "HSE06, relaxed": 7.1}, "range_in_decades": 1.6, "H's_rate_over_D's": 1.8}}}]}], "note_on_the_runs": "A run of rough relaxations has up to four, with the time of all and the steps of the longest.", "run_times": ["rough r²SCAN relaxations of a search, in our DFT code, 22 runs (172 atoms): 185 to 508 s each on 8 vCPUs (AMD EPYC, Intel Xeon).", "rough r²SCAN bands, with their saddles and descents, in our DFT code, 74 runs (172 atoms): 176 to 2,163 s each on 8 vCPUs (AMD EPYC, Intel Xeon).", "r²SCAN saddle search and single point, in our DFT code, 6 runs (172 atoms): 283 to 586 s each on 8 vCPUs (AMD EPYC).", "single points in HSE06, DD-PBE0, HISS, with the search for lower states, in our DFT code, 10 runs (172 atoms): 39 to 65 s each on one H200.", "HSE06 saddle search and single point, in our DFT code, 5 runs (172 atoms): 30 to 44 s each on one H200.", "r²SCAN relaxation and single point, in our DFT code, 5 runs (172 atoms): 243 to 381 s each on 8 vCPUs (AMD EPYC).", "HSE06 relaxation and single point, in our DFT code, 5 runs (172 atoms): 23 to 32 s each on one H200.", "the whole cell's rough r²SCAN force constants, by finite differences, in our DFT code, 7 runs (172 atoms): 166 to 222 s each on one H200.", "the whole cell's rough r²SCAN force constants, by finite differences, in our DFT code, 3 runs (172 atoms): 199 to 237 s each on one H100.", "single points in r²SCAN, HSE06, DD-PBE0, HISS, with the search for lower states, in our DFT code, 4 runs (172 atoms): 42 to 79 s each on one H100."]}